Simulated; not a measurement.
{"formula": "LaY3In2", "space_group": "Pmc2_1", "property": "orbital make-up of the electronic states", "method": {"name": "r²SCAN, with Löwdin's projections of the states", "program": "our DFT code", "known_error": "In our tests on 61 crystals, our DFT code and VASP agreed within 0.05 eV on a centre and 1 point on a share nine times in ten, but another choice of orbitals often changes a share by 10 to 60% of itself, and typically moves a centre by 0.1 eV, or by 0.3 for an early metal's d and 0.7 for a metal's p."}, "notes": ["Our DFT code projects the states on free atoms' orbitals, made orthogonal by Löwdin's method, and our own script averages over energy, so counts and shares are approximate.", "A shell's centre is the mean energy of the middle 80% of its filled states, over all its element's atoms, and its marks are the means around their 10% and 90% points. Its count includes its share of the bonds, so a formally empty shell has one too.", "Energies are from the Fermi level, and states are counted down to −12 eV, or −17 for La 5d, Y 4d, In 5s and In 5p. A shell may have gaps between its marks, so its centre is a mean and needn't be a level. Weight in a distant band can pull a mark far out, and the centre too.", "Densities of states are of both spins, and are converged to about 5%, except beside narrow peaks and in dips. Those at the Fermi level are averaged over about 0.1 eV, so beside a steep edge they take in its tail.", "The rest of the states lies in shells that aren't named, such as most elements' outer s, or in no orbital, as between the atoms. Most metals' empty p shells aren't projected on, so their neighbours' counts and shares take in part of that weight.", "The d shells of La and Y are wide enough to take in part of the neighbours' states, so their weight in the filled states and at the Fermi level can be too high.", "The f shell of La is empty in the free atom, so its count is mixed in from other states, and its weight in the filled states and at the Fermi level depends much on the projection.", "These states are calculated without spin–orbit coupling, which would split In 5p.", "The remaining notes are on the crystal's structure and ground state.", "r²SCAN can give a metal moments that are too large, or that the real one lacks, and can choose the wrong order."], "caution": "The crystal's structure or ground state is in some doubt; see the notes after the results.", "structure": {"cell": {"a": 5.452, "b": 9.486, "c": 6.851}, "sites": [["La", "2a", 0, 0.01, 0], ["Y", "2a", 0, 0.3357, 0.2663], ["Y", "2b", 0.5, 0.1692, 0.7396], ["Y", "2b", 0.5, 0.4873, 0.0046], ["In", "2a", 0, 0.3397, 0.7563], ["In", "2b", 0.5, 0.1737, 0.2498]], "relaxed_in": "r²SCAN", "starting_structure": "a calculated one from the Alexandria database"}, "values": {"filled_shells": {"La 5d": {"electrons_per_atom": 2.3, "centre_eV": -1.29, "lower_mark_eV": -4.1, "upper_mark_eV": -0.3}, "La 4f": {"electrons_per_atom": 0.1, "centre_eV": -0.74, "lower_mark_eV": -2.3, "upper_mark_eV": -0.1}, "Y 4d": {"electrons_per_atom": 1.9, "centre_eV": -1.39, "lower_mark_eV": -4.4, "upper_mark_eV": -0.3}, "In 5s": {"electrons_per_atom": 1.2, "centre_eV": -5.55, "lower_mark_eV": -6.2, "upper_mark_eV": -4.1}, "In 5p": {"electrons_per_atom": 2.5, "centre_eV": -1.5, "lower_mark_eV": -2.9, "upper_mark_eV": -0.5}}, "states_at_the_fermi_level_per_eV_per_atom": 0.75, "mean_states_per_eV_per_atom_in_ranges_from_the_fermi_level": {"−1.5 to 0 eV": 0.96, "−0.3 to 0 eV": 0.66, "0 to 0.3 eV": 0.87, "0 to 1.5 eV": 0.91}, "shares_at_the_fermi_level_percent": {"Y 4d": 60, "La 5d": 21, "In 5p": 11, "La 4f": 3, "In 5s": 1, "the rest": 5}, "states_at_the_fermi_level_per_eV_per_atom_of_its_element": {"La 5d": 0.95, "La 4f": 0.12, "Y 4d": 0.9, "In 5s": 0.014, "In 5p": 0.24}}, "ground_state": {"method": "r²SCAN", "program": "our DFT code", "energy_above_hull_meV_per_atom": 14, "magnetic_order": "ferromagnetic"}, "notes_on_the_results": {"notes": ["Within 1.5 eV of the Fermi level the density of states, per eV and atom and averaged over about 0.1 eV, is highest (1.33) at −1.00 eV. It stays above half of that from −1.68 to −0.23 eV, which reaches beyond those 1.5 eV. Within 1.5 eV of the Fermi level it is lowest (0.64) at −0.20 eV.", "The remaining notes are on the crystal's structure and ground state.", "The crystal's relaxation moved far from the starting structure."]}, "run_times": {"this_property": ["Our DFT code, r²SCAN single point with density of states (12 atoms, 140 k-points, 840-point k-mesh for the density of states, spin-polarised): 2.6 min on 16 vCPUs (AMD EPYC)."]}}